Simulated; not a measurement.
{"formula": "Na5WO4N", "space_group": "Cmc2_1", "property": "electronic permittivity and Born charges", "method": {"name": "HSE06 perturbation theory, with the ions held, on the structure from r²SCAN", "program": "dft", "known_error": "In our tests of HSE06 on 19 crystals without moments, the electronic permittivity was typically 2% from the measured one, and at worst 35% too low."}, "notes": ["The indices and the reflectance, at normal incidence, hold well below the gap and above the vibrations, and the polarisability is by Clausius and Mossotti's relation. A single permittivity is a mean over directions, and the single index and the reflectance follow from the mean electronic permittivity. The principal indices are listed lowest first, and the birefringence is their spread.", "Tensors have x along a and y in the plane of a and b, and a Born tensor is that of the atom at its site's listed position, with a row for each direction of the field. An element's sites are numbered in the structure's order.", "The structure's stability wasn't tested in HSE06.", "The values leave out spin–orbit coupling.", "The remaining notes are on the crystal's structure and ground state.", "In a wide-gap oxide of Ti, V, Nb, Ta, Mo or W, the gap in r²SCAN is typically 0 to 15% below the measured edge of absorption, by our tests."], "values": {"electronic_permittivity": 2.88, "refractive_index": 1.7, "principal_refractive_indices": [1.681, 1.698, 1.713], "birefringence": 0.032, "reflectance_below_the_gap": 0.067, "electronic_polarisability_Å3_per_formula_unit": 13.7, "electronic_permittivity_tensor": [[2.88, 0, 0], [0, 2.93, 0], [0, 0, 2.83]], "born_charges_e": [{"site": "Na1", "mean": 1.03, "tensor": [[0.72, 0, 0], [0, 1.15, -0.01], [0, -0.16, 1.21]]}, {"site": "Na2", "mean": 1.01, "tensor": [[1.15, 0.17, 0.01], [-0.04, 1.17, -0.04], [-0.02, 0, 0.72]]}, {"site": "Na3", "mean": 1.12, "tensor": [[1.16, -0.02, -0.04], [0.02, 0.92, -0.1], [-0.05, -0.05, 1.3]]}, {"site": "W", "mean": 4.08, "tensor": [[4.8, 0, 0], [0, 3.0, 0.2], [0, 0.12, 4.44]]}, {"site": "O1", "mean": -1.89, "tensor": [[-2.22, 0.41, -0.86], [0.42, -1.12, 0.27], [-0.88, 0.38, -2.34]]}, {"site": "O2", "mean": -1.9, "tensor": [[-2.29, 0.6, 0.76], [0.64, -1.42, -0.6], [0.75, -0.61, -1.97]]}, {"site": "N", "mean": -1.8, "tensor": [[-1.12, 0, 0], [0, -3.23, -0.42], [0, -0.36, -1.06]]}]}, "structure": {"cell": {"a": 9.808, "b": 5.758, "c": 10.557}, "sites": [["Na", "4a", 0, 0.0878, 0], ["Na", "8b", 0.1848, 0.1511, 0.2308], ["Na", "8b", 0.1919, 0.4816, 0.4799], ["W", "4a", 0, 0.2906, 0.7156], ["O", "8b", 0.1354, 0.2221, 0.8459], ["O", "8b", 0.1366, 0.1691, 0.6012], ["N", "4a", 0, 0.4057, 0.1859]], "relaxed_in": "r²SCAN", "starting_structure": "a calculated one from the Materials Project"}, "ground_state": {"method": "r²SCAN", "program": "dft", "energy_above_hull_meV_per_atom": 0, "magnetic_order": "none"}, "run_times": {"this_property": ["HSE06 single point (22 atoms, 8 k-points): 14 s on 16 vCPUs (AMD EPYC).", "HSE06 DFPT permittivity and Born charges with their ground state (22 atoms, 8 k-points, further k-points of its own for the field's response): 49 s on 16 vCPUs (AMD EPYC).", "Together these used 17 vCPU-minutes."]}}